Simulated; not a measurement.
{"formula": "Sr2GaIrO6", "space_group": "C2/m", "property": "dielectric response", "method": {"name": "PBEsol+U (U = 2.5 eV on Ir) perturbation theory, at 0 K", "program": "dft", "known_error": "In our tests of PBEsol on magnetic insulators, nearly all with a U, the electronic permittivity was typically 17% above the measured one (17 crystals, whose mean errors ran from 5 to 40%), and the static one typically 15% off, mostly too high, and at worst by about 43% (19, many measured at room temperature), but no tested crystal had a moment on a 4d or 5d metal."}, "notes": ["HSE06, or a U, can also open a gap in a crystal that is really a metal, and an insulator's response then doesn't apply to it.", "The remaining notes are on the crystal's structure and ground state.", "Without a U, r²SCAN can turn an insulating oxide or halide with moments into a metal.", "The magnetic orders were compared without spin–orbit coupling, which is strong on Ir, and can change which is lowest.", "r²SCAN can give a metal moments that are too large, or that the real one lacks, and can choose the wrong order."], "caution": "Some of these results are doubtful; see the notes after them.", "structure": {"cell": {"a": 9.556, "b": 5.5, "c": 5.577, "beta": 125.58}, "sites": [["Sr", "4i", 0.2496, 0, 0.7486], ["Ga", "2a", 0, 0, 0], ["Ir", "2d", 0, 0.5, 0.5], ["O", "4i", 0.2496, 0, 0.2025], ["O", "8j", 0.0244, 0.2504, 0.274]], "relaxed_in": "r²SCAN", "starting_structure": "a calculated one, made by putting other elements into a structure from the Materials Project or the Crystallography Open Database and relaxing it with the learned potential PET-OMat"}, "values": {"static_permittivity": null, "electronic_permittivity": null, "ionic_permittivity": null, "refractive_index": null, "principal_refractive_indices": null, "birefringence": null, "reflectance_below_the_gap": null, "electronic_polarisability_Å3_per_formula_unit": null, "static_permittivity_tensor": null, "electronic_permittivity_tensor": null, "born_charges_e": null, "infrared_active_frequencies_cm-1": null, "permittivity_that_each_adds": null, "other_optical_frequencies_cm-1": null, "highest_polar_longitudinal_frequency_cm-1": null}, "ground_state": {"method": "r²SCAN", "program": "dft", "energy_above_hull_meV_per_atom": 17, "magnetic_order": "antiferromagnetic", "kind_of_order_is_decided_in_this_method": false}, "notes_on_the_results": {"notes": ["Those differ slightly, which adds to the error of any difference between the runs, and can by itself fail a check.", "No permittivity is given. In r²SCAN the gap is under 0.3 eV, so the crystal was relaxed again in PBEsol+U, with a U of 2.5 eV on Ir. These results are for that crystal, and the structure that is given is the one from which it began. The new cell is 0.8% smaller. In PBEsol+U the crystal has no gap, so it screens a steady field completely.", "The crystal has no gap in r²SCAN, and a separate run found one of 0.93 eV in HSE06. That gap is from a start with the d or f orbitals filled another way, which ends 1 meV per atom below the usual start, with no atom moved. That gap is without spin–orbit coupling, which could narrow or close it. A run from such a start needn't keep the magnetic order.", "The remaining notes are on the crystal's structure and ground state.", "The magnetic order is undecided, since the lowest states are too close to rank with confidence.", "By the formula's charges, its Ir has four 5d electrons, and in an octahedron spin–orbit coupling usually leaves such an ion with no moment (J = 0). So the real crystal may well have no moments on Ir, and no order of them. In our tests K₂OsBr₆ and Ba₂YIrO₆ kept their moments even with the coupling, though both are really non-magnetic (Warzanowski et al., doi:10.1103/PhysRevB.108.125120, 2023; and Hammerath et al., arXiv:1707.06027, 2017)."]}, "run_times": {"this_property": ["PBEsol+U single point, 6 runs (20 atoms, 32 k-points, spin-polarised): 27 to 41 s each on 4 vCPUs (AMD EPYC), summing to 3.5 min.", "PBEsol+U search for the lowest filling of the orbitals, 2 runs (20 atoms, 15 k-points, spin-polarised, light settings): 6 to 41 s each on 4 vCPUs (AMD EPYC).", "PBEsol+U relaxation, 2 runs (20 atoms, spin-polarised): 25 s (192 k-points, 5 steps) and 41 s (405 k-points, 4 steps) on 16 vCPUs (AMD EPYC).", "PBEsol+U single point (20 atoms, 405 k-points, spin-polarised): 26 s on 16 vCPUs (AMD EPYC).", "PBEsol+U single point, 5 runs (20 atoms, 24 k-points, spin-polarised, light settings): 9 to 11 s each on 4 vCPUs (AMD EPYC), summing to 49 s.", "PBEsol+U single point with band energies, 3 runs (20 atoms, 405 k-points, spin-polarised): from 18 s (bands at 20 k-points) to 53 s (bands at 242 k-points) on 16 vCPUs (AMD EPYC), summing to 96 s.", "Together these used 70 vCPU-minutes."]}}